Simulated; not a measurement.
{"property": "formation energy and charge levels of a defect in a 2D semiconductor or insulator", "host": "monolayer HfSe₂ (1T)", "formula": "HfSe2", "defect": "Ni on a site of Se", "symbol": "Ni_Se", "series": ["Atoms on a site of Se, in monolayer HfSe₂, with what is put in changing", "Monolayers with Ni on the site of an anion, with the host changing"], "method": "Plane-wave PAW DFT in our DFT code, on a free-standing monolayer that repeats only in its plane, with no symmetry and no vibrations. r²SCAN+rVV10 made 69 rough relaxations in a cell of 36 sites at one k-point, from different sites, remade bonds, random moves and net spins, and from the lowest neutral shapes among 120 relaxations in a learned potential. The search had no starts from the learned potential PET-MAD. In 3,051 other cases its starts gave a neutral form over 0.1 eV (4% of a typical gap) below the other first starts' in 1.0%, and such a form of another defect in 2.4%. That test covered only neutral states. r²SCAN+rVV10 relaxed the lowest few at each charge in the main cell of 108 sites at Γ, and HSE06, which has no dispersion here, relaxed the lowest few of those, and each charge's shape at the next. r²SCAN+rVV10 also tried HSE06's lowest. rev-vdW-DF2 relaxed only r²SCAN+rVV10's lowest, or failing that HSE06's. Each of these three functionals has its own lattice, which is held. Forces were brought under 0.025 eV/Å. The charges from −2 to +2 were tried. The screened hybrid is a single point on HSE06's structure. It is r²SCAN with a share of exact exchange that follows the sheet's calculated screening, from 8% at short range to 100% at long range. Spin–orbit coupling is only in the values that name it, which are single points with any moment along the normal. Each listed charge's lowest state in the main cell was tested by our DFT code's search for lower electronic states. A charged cell is corrected to a lone defect by our own form of the dielectric-slab correction (after Komsa and others, Phys. Rev. X 4, 031044), with r²SCAN+rVV10's static polarisabilities and the far atoms' potentials.", "lab_check_and_known_error": "This kind missed its lab check for levels, sites and ionisation energies, and passed it for the type of doping. The levels were measured by tunnelling in Mo and W dichalcogenides on substrates, while these sheets are free, and are themselves uncertain by 0.1 to 0.35 eV. With spin–orbit shifts added, HSE06's one-electron levels missed 21 measured depths by 0.30 eV on average (14% of the gap, against a mark of 10%), mostly by being shallower, and ordered 87% of clearly different pairs rightly. Its charge transition levels missed 12 by 0.29 eV (15%), the screened hybrid's by 0.27 (14%), and both ordered only 55% rightly. HSE06 had the measured type of doping in 24 of 26 cases, and the site, shape or spin in 10 of 14, some of them measured on thicker crystals, and two hosts' ionisation energies missed by 3% on average. Before doubtful measurements were set aside those were 25 of 29, 10 of 15 and, for three hosts, 6%. No formation energy was checked against a measurement. In r²SCAN+rVV10, and mostly in Mo and W dichalcogenides, a cell about twice as large moved formation energies and levels by 0.02 eV on average (under 1% of the mean energy or gap), though a shallow carrier's can move by 0.2. In that functional VASP repeated 49 formation energies to 0.02 eV on average (0.7% of their mean size), and 99 levels to under 0.01 eV (0.3% of the gap). In 59 cases from across this kind, a search with three times the starts found an HSE06 state that was over 0.1 eV lower (4% of a typical gap) at 10 of 195 charges, by up to 0.85 eV, though at none in a Mo or W dichalcogenide.", "definitions": "A defect counts as named while its guests stay near their sites and no other atom leaves its own by most of a bond. Other defects of the same atoms, such as swaps, weren't searched in full. Charge transition levels are thermodynamic, between the lowest shapes and spins found at each charge, and include the weakly screened energy of charging a sheet in vacuum. Of the band gaps, only the screened hybrid's and G₀W₀'s have that energy too, so a level just beyond another method's edge (a negative depth) can be inside a free sheet's gap. The screened hybrid's depths can be a few tenths of an eV too large, as its gap is mostly wider than G₀W₀'s and lacks spin–orbit coupling. A substrate or a dielectric would narrow the gap, and make donors and acceptors shallower. A carrier spreads over the cell if its mean weight on the outer half of the atoms is over 60% of that on all. A charge that is only such a carrier isn't counted, and a method that doesn't hold a charge has no value for its levels. A defect that is positive at mid-gap acts as a donor, and one that is negative as an acceptor, while a neutral one may still be a deep trap. There two charges are given where a level lies within 0.1 eV, and a neutral defect's spread carrier counts as given up. The screening length is 2π times the in-plane polarisability. One-electron levels are Kohn–Sham eigenvalues above that method's valence band, aligned by the far atoms with no charge correction. They're among the ten bands on either side of the last filled one, less those that spread over the cell. Without spin or spin–orbit coupling each holds two electrons. HSE06's solid reservoirs have r²SCAN+rVV10's cells, which are scaled to its own minimum unless they hold layers, chains or molecules. In a limit that is rich in one of the host's elements, the monolayer sets the other's, and no further compound is considered. A method in which the monolayer is unstable against its elements has no such limits. Heights count from the bent sheet, and nearest atoms are in Å from the defect's middle, with z along the normal. Moments are Hirshfeld's. A small v is a vacancy.", "notes": ["The functionals differ over magnetic metals, and HSE06 suits them least, so formation energies from metallic Ni are less sure, though the levels don't rest on that. In HSE06, r²SCAN+rVV10 and rev-vdW-DF2 that metal has 0.9, 0.7 and 0.6 μB, and a cohesion of 3.4, 4.8 and 4.9 eV an atom.", "At the charge +2 the atoms ended as another defect than HSE06's, or didn't settle, in rev-vdW-DF2, so those values are left out.", "At the charge -1, r²SCAN+rVV10 didn't hold a further electron at the defect.", "At the charge -2, r²SCAN+rVV10 didn't hold a further electron at the defect.", "The charge +3 wasn't tried, and may be stable too."], "host_values": {"lattice_constants_Å": {"HSE06": [3.771], "r²SCAN+rVV10": [3.755], "rev-vdW-DF2": [3.75]}, "bonds_in_HSE06_Å": {"Hf–Se": [2.68]}, "band_gap_eV": {"HSE06": 1.36, "screened hybrid": 2.06, "r²SCAN+rVV10": 0.95, "rev-vdW-DF2": 0.57, "r²SCAN+rVV10 with spin–orbit coupling": 0.78, "G₀W₀ from r²SCAN, on HSE06's structure": 2.03}, "valence_band_from_the_vacuum_eV": {"HSE06": -6.14, "screened hybrid": -6.49, "r²SCAN+rVV10": -5.9, "rev-vdW-DF2": -5.69, "r²SCAN+rVV10 with spin–orbit coupling": -5.71}, "static_screening_length_in_r²SCAN+rVV10_Å": 133.8, "formation_energy_eV_per_formula_unit": {"HSE06": -4.65, "r²SCAN+rVV10": -4.4, "rev-vdW-DF2": -3.82}}, "formation_energy_when_neutral_eV": {"caution": "Some of these results are doubtful; see the notes after them.", "from fcc Ni and solid Se (P3_121)": {"HSE06": 3.72, "r²SCAN+rVV10": 3.82, "rev-vdW-DF2": 3.1}, "on the two limits": "They are lower bounds, since a guest's own compounds with the host's elements may form first, which can raise them by several eV.", "Hf-rich, with Ni from fcc Ni": {"HSE06": 1.4, "r²SCAN+rVV10": 1.61, "rev-vdW-DF2": 1.19}, "Se-rich, with Ni from fcc Ni": {"HSE06": 3.72, "r²SCAN+rVV10": 3.82, "rev-vdW-DF2": 3.1}, "notes_on_the_results": {"caution": ["The defect overlaps its images, so this value depends on the cell's size. In r²SCAN+rVV10 it moves by +0.16 eV from Γ to the zone's boundary."]}}, "charge_with_the_Fermi_level_at_mid_gap": {"HSE06": "+1", "screened hybrid": "0", "r²SCAN+rVV10": "0", "rev-vdW-DF2": "0"}, "charges_stable_within_the_gap": {"HSE06": [2, 1, 0], "screened hybrid": [2, 1, 0]}, "charge_transition_levels": [{"transition": "(+2/+1)", "caution": "Some of these results are doubtful; see the notes after them.", "from_the_vacuum_eV": {"HSE06": -5.96, "screened hybrid": -5.95, "r²SCAN+rVV10": -5.9, "r²SCAN+rVV10 with spin–orbit coupling": -5.89}, "above_the_valence_band_eV": {"HSE06": 0.18, "screened hybrid": 0.54, "r²SCAN+rVV10": 0.0, "r²SCAN+rVV10 with spin–orbit coupling": -0.18}, "below_the_conduction_band_eV": {"HSE06": 1.19, "screened hybrid": 1.51, "r²SCAN+rVV10": 0.96, "r²SCAN+rVV10 with spin–orbit coupling": 0.96}, "notes_on_the_results": {"caution": ["At the charge +2 the same atoms were 0.3 eV lower as another defect, in r²SCAN+rVV10's rough search, which isn't counted. At the charge +1 the same atoms were 1.1 eV lower as another defect, in r²SCAN+rVV10's rough search, which isn't counted."]}}, {"transition": "(+1/0)", "caution": "Some of these results are doubtful; see the notes after them.", "from_the_vacuum_eV": {"HSE06": -5.28, "screened hybrid": -5.8, "r²SCAN+rVV10": -6.12, "r²SCAN+rVV10 with spin–orbit coupling": -6.11}, "above_the_valence_band_eV": {"HSE06": 0.86, "screened hybrid": 0.7, "r²SCAN+rVV10": -0.22, "r²SCAN+rVV10 with spin–orbit coupling": -0.4}, "below_the_conduction_band_eV": {"HSE06": 0.5, "screened hybrid": 1.36, "r²SCAN+rVV10": 1.17, "r²SCAN+rVV10 with spin–orbit coupling": 1.18}, "notes_on_the_results": {"caution": ["At the charge +1 the same atoms were 1.1 eV lower as another defect, in r²SCAN+rVV10's rough search, which isn't counted."]}}], "agreement_of_the_methods": "HSE06, r²SCAN+rVV10 and rev-vdW-DF2 agree on the sign of the formation energy from the elements, and span 0.72 eV, or 19% of the largest. HSE06, screened hybrid, r²SCAN+rVV10 and rev-vdW-DF2 disagree on its charge at mid-gap. From the vacuum, the 3 functionals' (+2/+1) levels span 0.06 eV, or 4% of HSE06's gap. From the vacuum, the 3 functionals' (+1/0) levels span 0.84 eV, or 62% of HSE06's gap.", "states": [{"charge": 2, "method": "HSE06", "net_spin_μB": 2, "structure": "One Ni lies 0.19 Å beyond the sheet's outer plane of atoms, bridging two atoms, with 2 Se at 2.44 Å and 3 Hf at 2.85 (×2) and 3.33 Å. A site of Se is empty, and around it Hf–Hf is 4.04 and 4.14 (×2) Å, against 3.77 Å in the perfect sheet. The sheet bends by 0.2 Å across the cell.", "largest_moments_μB": ["Ni 1.28", "Hf 0.14", "Hf 0.14", "Hf 0.07"], "Bader_charges_e": ["Ni +0.09"], "one_electron_levels_in_the_gap_eV": {"HSE06": ["0.15: up, filled, 49% on Se, 27% on Hf, 24% on Ni", "1.18: down, empty, 48% on Hf, 31% on Se, 22% on Ni"], "r²SCAN+rVV10 with spin–orbit coupling": ["0.51 (×2): empty"]}, "charge_correction_eV": 1.79, "nearest_atoms": ["Ni 0.69 -0.40 1.54", "Se 1.15 -2.78 1.38", "Se 2.99 0.40 1.38", "Hf -0.68 -1.94 -0.44", "Hf 1.34 1.56 -0.44", "Hf -2.80 1.62 -0.38", "Hf 3.13 -1.81 -0.24", "Se 1.24 -0.71 -1.83", "Se -2.46 -2.76 1.34", "Se 1.16 3.51 1.34", "Se -4.35 0.43 1.37", "Se -2.54 3.55 1.37", "Se -0.71 2.54 -1.74", "Se -2.56 -0.66 -1.74"]}, {"charge": 1, "method": "HSE06", "net_spin_μB": 1, "structure": "One Ni lies 0.18 Å sideways from a site of Se, with 3 Hf at 2.74 and 2.94 (×2) Å. The sheet bends by 0.2 Å across the cell.", "largest_moments_μB": ["Ni 1.05"], "Bader_charges_e": ["Ni -0.33"], "one_electron_levels_in_the_gap_eV": {"HSE06": [], "r²SCAN+rVV10 with spin–orbit coupling": ["0.36: empty"]}, "charge_correction_eV": 0.46, "nearest_atoms": ["Ni 0.00 0.00 1.38", "Hf -0.01 -2.07 -0.41", "Hf 1.95 1.31 -0.38", "Hf -1.96 1.31 -0.37", "Se 1.79 -2.98 1.35", "Se -1.81 -2.98 1.35", "Se 3.60 0.18 1.37", "Se -3.62 0.18 1.37", "Se -1.84 3.32 1.37", "Se 1.82 3.32 1.37", "Se 1.91 -0.92 -1.83", "Se -1.93 -0.92 -1.83", "Se -0.01 2.38 -1.80"], "next_states_found": [{"higher_by_eV": {"HSE06": 0.68}, "net_spin_μB": 3, "structure": "One Ni lies 0.17 Å beyond the sheet's outer plane of atoms, bridging two atoms, with 2 Se at 2.43 Å and 3 Hf at 2.85 (×2) and 3.29 Å. A site of Se is empty, and around it Hf–Hf is 4.05 and 4.15 (×2) Å, against 3.77 Å in the perfect sheet. The sheet bends by 0.2 Å across the cell."}]}, {"charge": 0, "method": "HSE06", "net_spin_μB": 0, "structure": "One Ni lies 0.17 Å inwards from a site of Se, with 3 Hf at 2.58 Å. The sheet bends by 0.2 Å across the cell.", "Bader_charges_e": ["Ni -0.74"], "one_electron_levels_in_the_gap_eV": {"HSE06": [], "r²SCAN+rVV10 with spin–orbit coupling": []}, "nearest_atoms": ["Ni 0.00 0.00 1.22", "Hf 0.00 -2.09 -0.28", "Hf 1.81 1.05 -0.28", "Hf -1.82 1.05 -0.28", "Se 3.64 0.01 1.40", "Se -3.64 0.01 1.41", "Se -1.83 3.16 1.40", "Se 1.83 3.15 1.40", "Se 1.82 -3.16 1.41", "Se -1.82 -3.16 1.41", "Se 1.94 -1.12 -1.82", "Se -1.94 -1.12 -1.82", "Se 0.00 2.24 -1.82"]}], "lowest_neutral_shapes_of_the_search": [{"method": "r²SCAN+rVV10, roughly, in the small cell", "above_the_lowest_eV": 0.0, "net_spin_μB": 0, "structure": "One Ni lies 0.15 Å inwards from a site of Se, with 3 Hf at 2.57 Å."}, {"method": "r²SCAN+rVV10, roughly, in the small cell", "above_the_lowest_eV": 1.15, "net_spin_μB": 2, "structure": "One Ni lies 0.18 Å sideways from a site of Se, with 3 Hf at 2.66, 2.81 and 2.88 Å."}], "run_times": ["r²SCAN+rVV10 single point in our DFT code (36 atoms): 17 s on 4 vCPUs (AMD EPYC).", "r²SCAN+rVV10 rough relaxations of the search, up to eight in turn, in our DFT code, 18 runs (36 atoms): 59 to 2,212 s each on 4 vCPUs (AMD EPYC 9755).", "relaxations with a learned potential, and not DFT (36 atoms): 6 s on one shared H100.", "r²SCAN+rVV10 single point in our DFT code, 5 runs (108 atoms): 53 to 534 s each on 16 vCPUs (AMD EPYC, AMD EPYC 9755).", "r²SCAN+rVV10 relaxation in our DFT code, 7 runs (108 atoms): 194 to 868 s each on 16 vCPUs (AMD EPYC 9755).", "HSE06 single point in our DFT code (108 atoms): 14 s on one H200.", "HSE06 relaxation in our DFT code, 9 runs (108 atoms): 19 to 104 s each on one H100.", "HSE06 search for a lower electronic state in our DFT code, 3 runs (108 atoms): 74 to 103 s each on one H100.", "r²SCAN+rVV10 search for a lower electronic state in our DFT code, 3 runs (108 atoms): 898 to 1,518 s each on 16 vCPUs (AMD EPYC 9755, Intel Xeon 6975P-C).", "screened hybrid single point in our DFT code (108 atoms): 35 s on one H200.", "screened hybrid single point with a search for a lower electronic state in our DFT code, 3 runs (108 atoms): 84 to 225 s each on one H100.", "rev-vdW-DF2 single point in our DFT code (108 atoms): 38 s on 16 vCPUs (AMD EPYC).", "rev-vdW-DF2 relaxation with a search for a lower electronic state in our DFT code, 3 runs (108 atoms): 208 to 1,667 s each on 16 vCPUs (AMD EPYC 9755).", "r²SCAN+rVV10 spin–orbit single point in our DFT code (108 atoms): 21 s on one H100.", "r²SCAN+rVV10 spin–orbit single point with a search for a lower electronic state in our DFT code, 3 runs (108 atoms): 29 to 138 s each on one H100."]}